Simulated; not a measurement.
{"material": "amorphous SiO₂/largely crystalline HfO₂ with an oxide layer of 50% Mg and 50% V, at 3.6×10¹⁴ cations/cm²", "family": "thinner and thicker dipole layers between amorphous silica and largely crystalline hafnia", "design": {"dopant": "V", "codopant": "Mg", "share": 50, "cations": 4}, "added_cations_1e14_per_cm2": {"Mg": 1.81, "V": 1.81}, "method": "Learned potentials made this structure. NEP89 quenched the two films, and PET-MAD relaxed them, and then, with every mass set to 25 u, melted the middle of the stack at 5000 K, held it at 3200 K for 4.5 ps, cooled it to 1400 K in 9 ps and then to 100 K, and relaxed it. r²SCAN at 500 eV (PAW, Γ point, dipole correction) then relaxed it for up to 12 steps, towards 0.12 eV/Å. Atoms tagged 0 stayed where the potentials put them, and those tagged 2 moved as one body. The undoped stacks' and crystalline oxides' values were calculated beforehand in the DFT code, with the same PAW files. A threshold shift is the vacuum step of a blank, which is the same stack with a layer of HfO₂, less this stack's. The blank's layer has as many cations as this one. What HSE06 adds to the blank is taken from a blank with eight. No cell was tested for whether bonds still join the silica to the hafnia.", "check_against_measurements": "At this dose the method failed its check. With La, Al and Y, mean shifts from the blank were 0.165 V off, where predicting no shift gives 0.166, though the three came out in the measured order. From the stack with no layer, which wasn't the check's zero, they were 0.05 V off. The measured values were interpolated or scaled from other doses, and the other elements and quantities are unchecked at this one. Measured with Mg alone, in other stacks: −0.2 V (Ritzenthaler et al., ICICDT 2015) and −0.5 V (Sato et al., VLSI Symposium 2008), both at unknown doses. No measured shift was compared for V.", "limits": "There is no silicon channel, gate metal or fixed charge, and the layer was put at the interface by hand. The potentials have no explicit long-range electrostatics. PET-MAD's energies favour large dipoles more than r²SCAN's do, so it probably exaggerates differences between layers. The slab's free faces can set its gap. The melt's height is fixed by an assumed volume for each oxide, which the added thickness mostly repeats.", "note": "This is one small glass. Its step scatters from glass to glass by 0.6 to 1.2 V, depending on the layer, so only the mean of many is a prediction. A state's shares are as the DFT code divides it among the atoms, and another division would give other shares.", "zero_of_the_shifts": "The blank only adds HfO₂ to HfO₂, which should shift nothing, yet its vacuum step lies 0.21 ± 0.05 V from that of the stack with no layer, for an unknown cause. So the zero of these shifts is unsure by about that much, and those from the blank were mostly more negative than the measured ones. This layer's mean shift is negative from the blank and positive from the stack with no layer, so the calculation doesn't show which way it moves a threshold.", "threshold_shift_of_all_cells_V": {"mean": -0.188, "standard_error": 0.069, "cells": 125, "mean_from_the_stack_with_no_layer": 0.022}, "r2SCAN": {"vacuum_step_hafnia_less_silica_eV": 0.16, "slab_gap_eV": 1.257, "highest_filled_state_shares": {"Si": 0.0, "O": 0.95, "Hf": 0.05, "V": 0.0, "Mg": 0.0}, "lowest_empty_state_shares": {"Si": 0.0, "O": 0.27, "Hf": 0.02, "V": 0.71, "Mg": 0.0}, "threshold_shift_V": -1.737, "largest_force_left_eV_per_angstrom": 0.117, "dopants": {"Mg": {"effective_coordination_number": 4.86, "oxygen_bond_angstrom": 2.078, "share_of_its_oxygens_on_Si": 0.44, "share_of_its_oxygens_on_Hf": 0.78}, "V": {"effective_coordination_number": 4.01, "oxygen_bond_angstrom": 1.737, "share_of_its_oxygens_on_Si": 0.25, "share_of_its_oxygens_on_Hf": 0.88}}, "Si_O_Si_bridges": 41, "oxygens_on_one_Si": 14, "O_O_bonds": 0}, "structure_from_the_learned_potentials": {"cell_angstrom": [10.5, 10.5, 28.0], "elements": "Si O O O O Si O Si O O O O O O O O Si O O O O Si Si O Si Si Si Si O O O O O O O O O Si O O O Si Si O O O Si O Si Si Si Si O O Si O O O O O O O Si Si O O Si Si O Si O O O O O O O Hf O O O O O O Hf Hf Hf Hf Hf Hf Hf O O Hf Hf Hf Hf Hf Hf Hf Hf Hf Hf O O O O O Hf O O O Hf O O Hf O O O O O O O O O O O O O Hf O O Hf O O O O O Hf O O O O O V V O O O O Mg O O O Mg", "tags": "00000110011001011111111110001000100000011011111001110100100101001111111022111212111212111222212111111221221221112122111222122212221122221112211211111111111", "positions_angstrom": [[9.438, 1.567, 7.5], [3.667, 6.087, 7.659], [10.252, 8.343, 5.879], [7.912, 2.169, 7.653], [0.241, 3.894, 8.781], [3.845, 8.318, 12.229], [3.464, 2.142, 12.299], [0.986, 3.529, 7.407], [6.335, 0.138, 7.414], [6.916, 5.79, 11.682], [5.629, 0.75, 11.953], [3.45, 8.221, 9.182], [4.907, 9.695, 5.522], [0.226, 1.589, 11.436], [9.073, 8.654, 8.378], [6.513, 9.824, 16.366], [2.154, 5.82, 11.813], [8.854, 8.598, 18.964], [1.061, 5.408, 10.7], [4.053, 0.45, 14.215], [3.475, 9.873, 11.874], [6.369, 7.079, 10.887], [9.266, 0.943, 11.916], [8.038, 8.165, 13.662], [10.224, 4.984, 9.87], [6.342, 1.71, 7.769], [2.511, 9.424, 8.592], [1.383, 8.343, 6.083], [2.847, 7.261, 11.531], [2.467, 2.821, 7.53], [5.47, 8.047, 7.463], [5.261, 2.635, 6.953], [7.925, 1.732, 11.487], [9.355, 0.16, 6.719], [1.267, 4.969, 6.733], [10.402, 2.577, 6.644], [9.43, 6.233, 9.119], [3.481, 10.419, 5.934], [10.253, 1.352, 8.894], [1.667, 10.261, 9.724], [5.503, 6.591, 9.597], [2.72, 5.62, 6.413], [4.357, 3.541, 12.322], [9.091, 4.358, 10.886], [6.119, 1.689, 9.402], [5.389, 7.993, 11.798], [7.199, 0.77, 16.166], [7.583, 8.795, 6.134], [6.082, 9.27, 6.599], [6.348, 1.862, 10.994], [4.121, 0.686, 12.587], [9.172, 7.713, 9.66], [2.229, 6.995, 5.649], [9.516, 10.191, 10.796], [9.071, 9.065, 6.79], [2.196, 9.582, 5.364], [0.23, 3.945, 14.227], [1.453, 8.596, 7.689], [3.56, 4.339, 5.746], [7.749, 7.902, 10.506], [3.37, 10.364, 7.574], [3.682, 8.246, 13.844], [4.518, 7.212, 8.471], [3.714, 2.834, 6.433], [8.746, 0.94, 15.608], [10.356, 7.92, 10.728], [3.025, 0.957, 15.494], [8.272, 5.026, 12.141], [3.342, 4.709, 11.853], [0.321, 0.552, 10.138], [5.626, 3.284, 11.308], [3.457, 1.497, 5.503], [0.247, 9.813, 20.61], [3.751, 2.039, 20.818], [1.478, 6.034, 13.285], [9.394, 6.178, 12.665], [7.972, 3.394, 16.561], [7.25, 0.567, 22.198], [0.707, 6.041, 15.547], [7.245, 9.812, 20.611], [0.354, 3.316, 16.824], [1.097, 8.611, 16.31], [2.0, 3.298, 19.107], [5.497, 6.974, 22.629], [7.146, 4.367, 18.165], [3.749, 0.565, 22.197], [10.401, 10.031, 15.35], [7.203, 9.542, 18.477], [2.264, 7.432, 15.08], [1.998, 8.404, 21.094], [8.998, 3.157, 21.114], [8.996, 4.531, 22.583], [1.999, 1.717, 22.634], [6.611, 3.604, 14.922], [5.498, 8.404, 21.094], [9.454, 1.994, 17.326], [9.65, 8.513, 12.479], [1.99, 4.202, 15.62], [5.043, 6.351, 16.662], [0.458, 4.587, 18.494], [3.777, 4.196, 18.612], [7.247, 5.823, 22.208], [3.747, 5.824, 22.208], [4.445, 5.988, 18.479], [8.997, 6.972, 22.629], [5.496, 9.778, 22.561], [5.495, 8.75, 18.866], [1.996, 4.531, 22.583], [5.499, 3.155, 21.115], [3.367, 5.688, 15.271], [5.536, 4.358, 16.498], [3.076, 2.565, 15.704], [0.247, 5.823, 22.207], [3.636, 0.066, 16.673], [3.746, 4.563, 20.629], [0.249, 0.567, 22.197], [0.499, 8.494, 13.872], [7.522, 1.018, 17.813], [10.47, 6.432, 18.157], [0.247, 4.565, 20.627], [5.498, 4.532, 22.582], [7.248, 4.565, 20.628], [1.986, 8.503, 18.979], [0.248, 2.042, 20.818], [9.001, 9.776, 22.562], [1.997, 6.973, 22.627], [5.56, 3.314, 18.95], [3.748, 7.287, 20.812], [0.247, 7.286, 20.81], [8.998, 8.402, 21.094], [6.29, 1.697, 15.24], [10.357, 0.162, 17.394], [2.0, 3.156, 21.114], [8.999, 1.716, 22.636], [7.248, 7.286, 20.811], [7.25, 2.041, 20.819], [9.387, 0.028, 13.247], [6.176, 7.461, 15.324], [0.245, 8.417, 18.141], [5.501, 1.716, 22.636], [1.999, 9.778, 22.562], [3.735, 7.949, 16.471], [9.098, 3.446, 18.863], [3.743, 9.812, 20.609], [10.284, 5.524, 14.202], [7.91, 7.513, 15.225], [1.501, 0.614, 15.018], [2.243, 4.95, 17.412], [7.005, 6.191, 17.553], [7.9, 4.049, 13.363], [4.816, 9.284, 15.394], [8.671, 5.964, 15.101], [8.901, 8.546, 16.177], [5.005, 3.816, 13.756], [3.628, 9.205, 18.2]]}, "structure_after_r2SCAN": {"cell_angstrom": [10.5, 10.5, 28.0], "elements": "Si O O O O Si O Si O O O O O O O O Si O O O O Si Si O Si Si Si Si O O O O O O O O O Si O O O Si Si O O O Si O Si Si Si Si O O Si O O O O O O O Si Si O O Si Si O Si O O O O O O O Hf O O O O O O Hf Hf Hf Hf Hf Hf Hf O O Hf Hf Hf Hf Hf Hf Hf Hf Hf Hf O O O O O Hf O O O Hf O O Hf O O O O O O O O O O O O O Hf O O Hf O O O O O Hf O O O O O V V O O O O Mg O O O Mg", "tags": "00000110011001011111111110001000100000011011111001110100100101001111111022111212111212111222212111111221221221112122111222122212221122221112211211111111111", "positions_angstrom": [[9.438, 1.567, 7.5], [3.667, 6.087, 7.659], [10.252, 8.343, 5.879], [7.912, 2.169, 7.653], [0.241, 3.894, 8.781], [3.827, 8.337, 12.218], [3.455, 2.169, 12.224], [0.986, 3.529, 7.407], [6.335, 0.138, 7.414], [6.911, 5.793, 11.654], [5.629, 0.781, 11.958], [3.45, 8.221, 9.182], [4.907, 9.695, 5.522], [0.225, 1.599, 11.429], [9.073, 8.654, 8.378], [6.465, 9.86, 16.311], [2.143, 5.833, 11.8], [8.75, 8.627, 18.897], [1.059, 5.427, 10.674], [4.009, 0.51, 14.18], [3.485, 9.895, 11.841], [6.354, 7.084, 10.878], [9.26, 0.96, 11.901], [7.975, 8.177, 13.552], [10.223, 4.987, 9.867], [6.342, 1.71, 7.769], [2.511, 9.424, 8.592], [1.383, 8.343, 6.083], [2.81, 7.29, 11.53], [2.467, 2.821, 7.53], [5.47, 8.047, 7.463], [5.261, 2.635, 6.953], [7.925, 1.748, 11.454], [9.355, 0.16, 6.719], [1.267, 4.969, 6.733], [10.402, 2.577, 6.644], [9.43, 6.233, 9.119], [3.481, 10.419, 5.934], [10.253, 1.352, 8.894], [1.672, 10.275, 9.716], [5.495, 6.581, 9.587], [2.72, 5.62, 6.413], [4.346, 3.57, 12.265], [9.086, 4.352, 10.868], [6.107, 1.678, 9.392], [5.367, 7.995, 11.78], [7.149, 0.805, 16.121], [7.583, 8.795, 6.134], [6.082, 9.27, 6.599], [6.346, 1.878, 10.983], [4.106, 0.721, 12.556], [9.16, 7.71, 9.658], [2.229, 6.995, 5.649], [9.511, 10.204, 10.784], [9.071, 9.065, 6.79], [2.196, 9.582, 5.364], [0.131, 3.964, 14.201], [1.453, 8.596, 7.689], [3.56, 4.339, 5.746], [7.722, 7.905, 10.467], [3.37, 10.364, 7.574], [3.658, 8.278, 13.83], [4.518, 7.212, 8.471], [3.714, 2.834, 6.433], [8.694, 0.978, 15.558], [10.345, 7.933, 10.715], [2.986, 1.012, 15.459], [8.259, 5.022, 12.117], [3.353, 4.743, 11.762], [0.322, 0.558, 10.139], [5.625, 3.303, 11.265], [3.457, 1.497, 5.503], [0.14, 9.819, 20.556], [3.644, 2.045, 20.764], [1.465, 5.986, 13.271], [9.384, 6.182, 12.621], [7.914, 3.433, 16.518], [7.143, 0.573, 22.144], [0.644, 6.095, 15.51], [7.139, 9.819, 20.557], [0.27, 3.362, 16.758], [1.026, 8.641, 16.288], [1.887, 3.302, 19.049], [5.391, 6.98, 22.575], [7.06, 4.379, 18.146], [3.642, 0.571, 22.143], [10.37, 10.077, 15.329], [7.108, 9.579, 18.442], [2.241, 7.472, 15.081], [1.891, 8.41, 21.04], [8.892, 3.163, 21.06], [8.89, 4.537, 22.529], [1.893, 1.723, 22.58], [6.566, 3.642, 14.899], [5.392, 8.41, 21.04], [9.389, 2.041, 17.28], [9.645, 8.542, 12.463], [1.914, 4.249, 15.594], [5.004, 6.402, 16.681], [0.358, 4.622, 18.454], [3.672, 4.183, 18.562], [7.141, 5.83, 22.154], [3.641, 5.83, 22.154], [4.315, 5.983, 18.433], [8.891, 6.979, 22.575], [5.39, 9.784, 22.507], [5.409, 8.758, 18.791], [1.889, 4.537, 22.529], [5.392, 3.162, 21.061], [3.311, 5.733, 15.291], [5.491, 4.416, 16.442], [3.016, 2.619, 15.688], [0.141, 5.829, 22.153], [3.594, 0.126, 16.64], [3.639, 4.57, 20.575], [0.142, 0.573, 22.143], [0.489, 8.511, 13.831], [7.464, 1.053, 17.765], [10.396, 6.464, 18.095], [0.14, 4.571, 20.573], [5.391, 4.538, 22.528], [7.142, 4.572, 20.574], [1.899, 8.514, 18.932], [0.142, 2.048, 20.764], [8.894, 9.782, 22.508], [1.89, 6.979, 22.573], [5.461, 3.318, 18.891], [3.642, 7.293, 20.758], [0.14, 7.293, 20.756], [8.892, 8.409, 21.04], [6.239, 1.74, 15.198], [10.296, 0.201, 17.341], [1.893, 3.162, 21.06], [8.892, 1.722, 22.582], [7.141, 7.293, 20.757], [7.143, 2.047, 20.766], [9.365, 0.05, 13.232], [6.129, 7.498, 15.287], [0.159, 8.45, 18.113], [5.394, 1.722, 22.582], [1.892, 9.784, 22.508], [3.692, 8.008, 16.454], [9.007, 3.458, 18.82], [3.637, 9.818, 20.555], [10.22, 5.549, 14.182], [7.846, 7.561, 15.134], [1.474, 0.65, 14.964], [2.13, 4.979, 17.384], [6.93, 6.214, 17.58], [7.876, 4.047, 13.328], [4.764, 9.334, 15.391], [8.596, 5.991, 15.041], [8.843, 8.587, 16.069], [4.966, 3.853, 13.706], [3.538, 9.262, 18.193]]}, "run_times": ["melt and quench of 2 cells with the learned potential PET-MAD, 64 runs (155 atoms): 1,816 to 5,618 s each on 4 vCPUs (AMD EPYC, Intel Xeon).", "r²SCAN relaxation, 128 runs (155 atoms): 90 to 798 s each on 16 vCPUs (AMD EPYC, Intel Xeon).", "HSE06 single point, 4 runs (155 atoms): 434 to 780 s each on 16 vCPUs (AMD EPYC)."]}